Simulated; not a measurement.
{"formula": "CsKFe4S6", "space_group": "Amm2", "property": "magnetic ground state among collinear orders", "method": {"name": "r²SCAN", "program": "dft", "known_error": "On insulators without a U in our tests, it told rightly whether a magnet has a net moment or is an antiferromagnet in 124 of 135, missed measured ordered moments by 0.4 μB on average, and gave an order to 9 of 22 that really have none. Its competing phases and elements may have used any of our builds. Put on one zero, their energies agreed within 0.13 meV per atom in nine of ten, but about one magnetic run in fifty ended in another state."}, "notes": ["The moments are spins alone, and a site's is that within a sphere whose radius is about 0.4 of its atom's shortest bond."], "caution": "Some of these results are doubtful; see the notes after them.", "values": {"magnetic_order": "antiferromagnetic", "kind_of_order_is_decided_in_this_method": true, "net_moment_μB_per_formula_unit": 0.0, "site_moments_μB": {"Fe": [3.09, -3.09]}, "list_of_orders": [{"order": "the ground state's order (spins opposed in all of the Fe–Fe pairs at 2.54 Å, none at 2.59 Å and half at 6.26 Å)", "energy_meV_per_magnetic_atom": -465}, {"order": "spins opposed in all of the Fe–Fe pairs at 2.54 Å, none at 2.59 Å and all at 6.26 Å", "energy_meV_per_magnetic_atom": -464}, {"order": "spins opposed in all of the Fe–Fe pairs at 2.54 Å, none at 2.59 Å and none at 6.26 Å", "energy_meV_per_magnetic_atom": -463}, {"order": "spins opposed in none of the Fe–Fe pairs at 2.54 Å, all at 2.59 Å and none at 6.26 Å", "energy_meV_per_magnetic_atom": -283}, {"order": "parallel spins", "energy_meV_per_magnetic_atom": 0}]}, "structure": {"cell": {"a": 5.502, "b": 9.296, "c": 11.612}, "sites": [["Cs", "2a", 0, 0, 0], ["K", "2b", 0.5, 0, 0.3483], ["Fe", "8f", 0.2498, 0.1437, 0.6708], ["S", "2a", 0, 0, 0.5594], ["S", "2b", 0.5, 0, 0.7832], ["S", "4d", 0, 0.2222, 0.2749], ["S", "4e", 0.5, 0.2355, 0.0583]], "relaxed_in": "r²SCAN", "starting_structure": "a calculated one from the Materials Project"}, "ground_state": {"method": "r²SCAN", "program": "dft", "energy_above_hull_meV_per_atom": 5}, "notes_on_the_results": {"notes": ["By their coarse meshes of k-points, the list's energies can be several meV off.", "Spins are parallel out to 2.67 Å, and opposed in all of the Fe–Fe pairs at 2.75 Å and in all at 3.83 Å.", "This is the lowest state found from 26 collinear starts. The list's distances and energies, per Fe, are from rougher runs with fewer k-points, on the structure relaxed from parallel spins. With the two compared states relaxed and with the full k-points, this state lies 541 meV per Fe below parallel spins. The list leaves out further states, from −283 up. In the list, the state at 0 is a metal.", "Parallel spins stay a metal, where this order has a gap. They may have missed a filling of the orbitals that would give them one too, so the difference between the two may not be a coupling of the spins.", "Without a U, the gap in r²SCAN of a compound with moments on an open d shell can be several times too narrow."]}}